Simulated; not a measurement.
{"formula": "LaYUO6", "space_group": "P-31c", "property": "relaxed structure and formation energy", "method": {"name": "r²SCAN", "program": "dft", "known_error": "On compounds of Pa to Cm in our tests, with or without rVV10, it missed over 50 measured formation enthalpies by 0.07 to 0.08 eV per atom and 147 volumes by 2.2% on average. Its competing phases and elements may have used any of our builds. Put on one zero, their energies agreed within 0.13 meV per atom in nine of ten, but about one magnetic run in fifty ended in another state."}, "notes": ["A learned potential took the relaxation's first steps, and DFT finished it. No distortion of lower symmetry was looked for, except any that an order of spins or orbitals brings, so the crystal may be unstable against one.", "The values with spin–orbit coupling rest on a further run, with no atom moved. All the others leave it out. With Pa to Cm we haven't tested the coupling's effect on the formation energy against measurement, and it can differ much between functionals and between programs.", "The hull is built from a list of measured and predicted phases of these elements, in the same method. Most of those were relaxed by a learned potential and then loosely by DFT, which in a few left the potential's cell as it was.", "In our tests the cohesive energies of 22 transition metals missed by 0.4 eV per atom on average, and a compound carries its elements' errors in proportion.", "In our tests the cohesive energies of Th to Cm missed by up to 1 eV per atom.", "Our list of phases has no other structure of this formula, so none was compared.", "Uranium has no stable isotope, so this crystal is radioactive.", "Where empty 5f levels set the gap, that in r²SCAN can be far narrower than a hybrid functional's, and we haven't tested it against measurement.", "With spin–orbit coupling a gap in r²SCAN is usually too narrow, so it needn't be nearer the real one than the gap without."], "values": {"formation_energy_eV_per_atom": -3.599, "energy_above_hull_meV_per_atom": 108, "cohesive_energy_eV_per_atom": 6.99, "band_gap_eV": 2.42, "gap_is_direct": true, "least_direct_gap_eV": 2.42, "density_g_per_cm3": 6.49, "volume_Å3_per_atom": 15.96, "magnetic_order": "none", "formation_energy_with_spin_orbit_eV_per_atom": -3.63, "band_gap_with_spin_orbit_eV": 2.19, "least_direct_gap_with_spin_orbit_eV": 2.19, "dimensions_of_bonding": 3, "is_polar": false, "nearest_neighbours_Å": {"U–O": 2.09, "Y–O": 2.26, "La–O": 2.48}, "neighbours": {"La": "6 O at 2.48 Å [LaO₆ octahedron]", "Y": "6 O at 2.26 Å [YO₆ octahedron, angles 75 to 99°]", "U": "6 O at 2.09 Å [UO₆ octahedron, angles 83 to 95°]", "O": "1 U at 2.09 Å, 1 Y at 2.26 Å and 1 La at 2.48 Å"}, "shortest_distances_of_other_pairs_Å": {"Y–U": 3.36}, "lowest_mixture_of_other_formulas": [{"formula": "La2UO6", "space_group": "Immm", "share_of_atoms": 0.5, "formation_energy_eV_per_atom": -3.674, "structure_is_from": "the Materials Project"}, {"formula": "Y2UO6", "space_group": "Immm", "share_of_atoms": 0.5, "formation_energy_eV_per_atom": -3.741, "structure_is_by_analogy": true}], "energy_above_that_mixture_meV_per_atom": 108}, "structure": {"cell": {"a": 5.822, "c": 9.788}, "sites": [["La", "2b", 0, 0, 0], ["Y", "2c", "1/3", "2/3", 0.25], ["U", "2d", "2/3", "1/3", 0.25], ["O", "12i", 0.0225, 0.3665, 0.6385]], "relaxed_in": "r²SCAN", "before_relaxation": {"source": "a calculated one from the Alexandria database", "space_group": "P-31c", "cell": {"a": 5.846, "c": 9.885}, "sites": [["La", "2b", 0, 0, 0], ["Y", "2c", "1/3", "2/3", 0.25], ["U", "2d", "2/3", "1/3", 0.25], ["O", "12i", 0.0235, 0.3654, 0.6384]]}}, "notes_on_the_results": {"notes": ["Through its 6 O, La shares corners with 6 Y and 6 U. Through its 6 O, Y shares edges with 3 U, and corners with 6 La. Through its 6 O, U shares edges with 3 Y, and corners with 6 La.", "The formation energy is relative to double hcp La, hcp Y (ferromagnetic in r²SCAN, unlike the real metal; the moments lower that metal by about 40 meV per Y atom), α-U and O₂ molecules.", "No moments survive from a start with parallel spins.", "The band gap is direct, at Γ. The conduction bands are as low at M, to within 0.01 eV."]}, "run_times": {"relaxation_and_ground_state": ["The learned potential PET-OMat, first guess at the structure, which DFT may not use (18 atoms): 10 s on 4 vCPUs (AMD EPYC).", "r²SCAN single point, 3 runs (18 atoms): from 9 s (32 k-points) to 21 s (196 k-points) on 4 vCPUs (Intel Xeon), summing to 46 s.", "r²SCAN relaxation (18 atoms, 48 k-points, 5 steps): 44 s on 4 vCPUs (Intel Xeon).", "r²SCAN single point with band energies (18 atoms, 48 k-points, bands at 51 k-points): 13 s on 16 vCPUs (Intel Xeon).", "r²SCAN single point with band energies (18 atoms, 48 k-points, bands at 25 k-points): 21 s on 4 vCPUs (Intel Xeon).", "r²SCAN+SOC single point with band energies, 2 runs (18 atoms, 32 k-points): 12 s (bands at 9 k-points) and 20 s (with a search for the band edges over many further k-points) on 16 vCPUs (Intel Xeon).", "Together these used 20 vCPU-minutes."]}}